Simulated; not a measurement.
{"material": "amorphous Hf₀.₈Al₀.₂O₁.₃₈N₀.₃₅ on 4H-SiC", "family": "amorphous insulators on GaN and silicon carbide", "design": {"channel": "4H-SiC", "host": "Hf", "guest": "Al", "share": 0.2, "nitrogen": 0.2}, "what": "one periodic stack of amorphous Hf₀.₈Al₀.₂O₁.₃₈N₀.₃₅ and 4H-SiC(0001), with two interfaces", "formula": "Al7Hf29C120H24N15O58Si120", "method": "Quenched from the melt with the learned potential PET-MAD, and partly relaxed in r²SCAN with the channel's inner planes held. The barriers use this stack's line-up, HSE06 edges for the channel, and dielectric-dependent PBE0 edges for the vibrating glass. The channel is two mirrored halves, whose backs are capped with hydrogen and face each other across a gap.", "check_against_measurements": {"summary": "Barriers for holes were compared with 18 photoemission values from three groups, mostly of simple oxides on GaN. A change of insulator within one group's values was 0.63 eV off, against 1.03 eV for predicting no change, but among the metal oxides alone it was hardly better than predicting no change. Barriers for electrons failed the same check (1.6 eV off, no better than no change), and oxynitrides, the interface's own dipole and the other properties are unchecked.", "properties": {"barrier for holes": {"bar": "missed, with an error in a change of 0.63 eV, where 0.5 was allowed and predicting no change gives 1.03", "least_change_taken_as_resolved": "0.65 eV"}}, "failed": {"barrier for electrons": "an error in a change of 1.63 eV, against a bar of 0.50 and 1.60 for predicting no change"}}, "known_limit": "Against 12 measured cases on GaN and SiC, ten of this method's conduction edges were within about 0.8 eV, as often high as low. MgO's was about 3 eV too low, and that of an oxide of Al and Ti 1.5 eV too high. So a change in the barrier for electrons between insulators was no better than predicting none.", "caveats": ["By our own rule, a cell is partly crystallised if its cations' strongest Bragg peak is over half a perfect crystal's. Glassy ones have 0.15 to 0.4 of it, and some lie between.", "The hybrid's gaps of these glasses can miss those of real films by about 2 eV either way. Silica's is 9.9 eV against a measured 8.9 (Afanas'ev and Stesmans, 2000), and MgO's barriers on GaN are 2.3 eV for holes and 0.1 for electrons, against a measured 1.2 and 2.8 (Supardan and colleagues, 2019)."], "against_photoemission": "This very pair wasn't compared. In the check's HfO₂ on 4H-SiC, the insulator's conduction edge over the channel's valence edge is 0.23 eV above one group's measured value, and the barrier for holes is 0.57 eV above one group's measured value. Nitrogen moves the valence edge, and this design may miss by another amount.", "quench_ps": 13.8, "partly_crystallised": false, "strongest_bragg_peak_of_the_cations": 0.264, "barriers_ev": {"electrons": 0.594, "holes": 1.139}, "r2scan_gap_at_one_k_point_ev": 2.993, "largest_force_left_ev_angstrom": 0.073, "structure_from_learned_potential": {"lattice_angstrom": [[9.228, 5.328, 0.0], [-9.228, 5.328, 0.0], [0.0, 0.0, 43.636]], "sites_fractional": [["Si", 0.0032, 0.4984, 0.6299], ["Si", 0.1696, 0.835, 0.6287], ["Si", 0.0018, 0.9966, 0.6296], ["Si", 0.166, 0.3297, 0.629], ["Si", 0.335, 0.6705, 0.6272], ["Si", 0.3367, 0.1713, 0.6282], ["Si", 0.4998, 0.5017, 0.6269], ["Si", 0.6705, 0.8323, 0.6297], ["Si", 0.5013, 0.9986, 0.6258], ["Si", 0.6638, 0.3277, 0.6268], ["Si", 0.8337, 0.6617, 0.6276], ["Si", 0.8338, 0.1696, 0.6305], ["C", 0.167, 0.6673, 0.614], ["C", 0.3351, 0.0029, 0.6136], ["C", 0.1665, 0.1643, 0.6141], ["C", 0.3321, 0.5, 0.614], ["C", 0.5039, 0.8323, 0.6133], ["C", 0.5014, 0.3363, 0.613], ["C", 0.6679, 0.6662, 0.6137], ["C", 0.8356, 0.0018, 0.616], ["C", 0.669, 0.165, 0.6131], ["C", 0.8344, 0.4958, 0.6144], ["C", 0.0004, 0.8312, 0.6143], ["C", 0.0007, 0.3315, 0.6145], ["Si", 0.1663, 0.6665, 0.5706], ["Si", 0.3332, 0.0006, 0.5703], ["Si", 0.1661, 0.166, 0.5707], ["Si", 0.3327, 0.4998, 0.5704], ["Si", 0.501, 0.8328, 0.5702], ["Si", 0.5001, 0.3339, 0.57], ["Si", 0.6667, 0.6667, 0.5704], ["Si", 0.8338, 0.0008, 0.5714], ["Si", 0.6678, 0.1665, 0.5701], ["Si", 0.8338, 0.4992, 0.5707], ["Si", 0.0002, 0.8332, 0.5707], ["Si", 0.9998, 0.3326, 0.571], ["C", 0.1667, 0.5, 0.556], ["C", 0.3333, 0.8333, 0.556], ["C", 0.1667, 1.0, 0.556], ["C", 0.3333, 0.3333, 0.556], ["C", 0.5, 0.6667, 0.556], ["C", 0.5, 0.1667, 0.556], ["C", 0.6667, 0.5, 0.556], ["C", 0.8333, 0.8333, 0.556], ["C", 0.6667, 1.0, 0.556], ["C", 0.8333, 0.3333, 0.556], ["C", 0.0, 0.6667, 0.556], ["C", 0.0, 0.1667, 0.556], ["Si", 0.1667, 0.5, 0.5126], ["Si", 0.3333, 0.8333, 0.5126], ["Si", 0.1667, 1.0, 0.5126], ["Si", 0.3333, 0.3333, 0.5126], ["Si", 0.5, 0.6667, 0.5126], ["Si", 0.5, 0.1667, 0.5126], ["Si", 0.6667, 0.5, 0.5126], ["Si", 0.8333, 0.8333, 0.5126], ["Si", 0.6667, 1.0, 0.5126], ["Si", 0.8333, 0.3333, 0.5126], ["Si", 0.0, 0.6667, 0.5126], ["Si", 0.0, 0.1667, 0.5126], ["C", 0.1667, 0.6667, 0.4982], ["C", 0.3333, 0.0, 0.4982], ["C", 0.1667, 0.1667, 0.4982], ["C", 0.3333, 0.5, 0.4982], ["C", 0.5, 0.8333, 0.4982], ["C", 0.5, 0.3333, 0.4982], ["C", 0.6667, 0.6667, 0.4982], ["C", 0.8333, 0.0, 0.4982], ["C", 0.6667, 0.1667, 0.4982], ["C", 0.8333, 0.5, 0.4982], ["C", 0.0, 0.8333, 0.4982], ["C", 0.0, 0.3333, 0.4982], ["Si", 0.1667, 0.6667, 0.4549], ["Si", 0.3333, 0.0, 0.4549], ["Si", 0.1667, 0.1667, 0.4549], ["Si", 0.3333, 0.5, 0.4549], ["Si", 0.5, 0.8333, 0.4549], ["Si", 0.5, 0.3333, 0.4549], ["Si", 0.6667, 0.6667, 0.4549], ["Si", 0.8333, 0.0, 0.4549], ["Si", 0.6667, 0.1667, 0.4549], ["Si", 0.8333, 0.5, 0.4549], ["Si", 0.0, 0.8333, 0.4549], ["Si", 0.0, 0.3333, 0.4549], ["C", 1.0, 0.5, 0.4406], ["C", 0.1667, 0.8333, 0.4406], ["C", 0.0, 0.0, 0.4406], ["C", 0.1667, 0.3333, 0.4406], ["C", 0.3333, 0.6667, 0.4406], ["C", 0.3333, 0.1667, 0.4406], ["C", 0.5, 0.5, 0.4406], ["C", 0.6667, 0.8333, 0.4406], ["C", 0.5, 1.0, 0.4406], ["C", 0.6667, 0.3333, 0.4406], ["C", 0.8333, 0.6667, 0.4406], ["C", 0.8333, 0.1667, 0.4406], ["Si", 1.0, 0.5, 0.3972], ["Si", 0.1667, 0.8333, 0.3972], ["Si", 0.0, 0.0, 0.3972], ["Si", 0.1667, 0.3333, 0.3972], ["Si", 0.3333, 0.6667, 0.3972], ["Si", 0.3333, 0.1667, 0.3972], ["Si", 0.5, 0.5, 0.3972], ["Si", 0.6667, 0.8333, 0.3972], ["Si", 0.5, 1.0, 0.3972], ["Si", 0.6667, 0.3333, 0.3972], ["Si", 0.8333, 0.6667, 0.3972], ["Si", 0.8333, 0.1667, 0.3972], ["C", 0.1667, 0.6667, 0.3828], ["C", 0.3333, 0.0, 0.3828], ["C", 0.1667, 0.1667, 0.3828], ["C", 0.3333, 0.5, 0.3828], ["C", 0.5, 0.8333, 0.3828], ["C", 0.5, 0.3333, 0.3828], ["C", 0.6667, 0.6667, 0.3828], ["C", 0.8333, 0.0, 0.3828], ["C", 0.6667, 0.1667, 0.3828], ["C", 0.8333, 0.5, 0.3828], ["C", 0.0, 0.8333, 0.3828], ["C", 0.0, 0.3333, 0.3828], ["H", 0.1667, 0.6667, 0.3582], ["H", 0.3333, 0.0, 0.3582], ["H", 0.1667, 0.1667, 0.3582], ["H", 0.3333, 0.5, 0.3582], ["H", 0.5, 0.8333, 0.3582], ["H", 0.5, 0.3333, 0.3582], ["H", 0.6667, 0.6667, 0.3582], ["H", 0.8333, 0.0, 0.3582], ["H", 0.6667, 0.1667, 0.3582], ["H", 0.8333, 0.5, 0.3582], ["H", 0.0, 0.8333, 0.3582], ["H", 0.0, 0.3333, 0.3582], ["Si", 0.0039, 0.5076, 0.0017], ["Si", 0.167, 0.8408, 0.0003], ["Si", 0.0014, 0.0068, 0.9997], ["Si", 0.1673, 0.3388, 0.0005], ["Si", 0.3358, 0.6724, 0.9992], ["Si", 0.333, 0.1727, 0.9981], ["Si", 0.5022, 0.5042, 0.9998], ["Si", 0.67, 0.8449, 0.9994], ["Si", 0.4986, 0.0051, 0.9994], ["Si", 0.6643, 0.3383, 0.0008], ["Si", 0.8338, 0.6763, 0.0002], ["Si", 0.8361, 0.1797, 0.9988], ["C", 0.1695, 0.6742, 0.0144], ["C", 0.3342, 0.0063, 0.0136], ["C", 0.1677, 0.1711, 0.0141], ["C", 0.3349, 0.5052, 0.0141], ["C", 0.501, 0.8402, 0.014], ["C", 0.4989, 0.3366, 0.0144], ["C", 0.6671, 0.6744, 0.0142], ["C", 0.8365, 0.0102, 0.0134], ["C", 0.6655, 0.1712, 0.0138], ["C", 0.8333, 0.5056, 0.0138], ["C", 0.001, 0.8401, 0.0147], ["C", 0.0016, 0.3402, 0.0149], ["Si", 0.1675, 0.668, 0.0578], ["Si", 0.3337, 0.0013, 0.0574], ["Si", 0.167, 0.1671, 0.0575], ["Si", 0.3337, 0.501, 0.0575], ["Si", 0.5001, 0.8345, 0.0575], ["Si", 0.4993, 0.3334, 0.0577], ["Si", 0.6666, 0.6682, 0.0575], ["Si", 0.8341, 0.0019, 0.0572], ["Si", 0.6662, 0.167, 0.0575], ["Si", 0.833, 0.5009, 0.0577], ["Si", 0.0002, 0.8347, 0.0578], ["Si", 0.0001, 0.3341, 0.0579], ["C", 0.1667, 0.5, 0.072], ["C", 0.3333, 0.8333, 0.072], ["C", 0.1667, 1.0, 0.072], ["C", 0.3333, 0.3333, 0.072], ["C", 0.5, 0.6667, 0.072], ["C", 0.5, 0.1667, 0.072], ["C", 0.6667, 0.5, 0.072], ["C", 0.8333, 0.8333, 0.072], ["C", 0.6667, 1.0, 0.072], ["C", 0.8333, 0.3333, 0.072], ["C", 0.0, 0.6667, 0.072], ["C", 0.0, 0.1667, 0.072], ["Si", 0.1667, 0.5, 0.1154], ["Si", 0.3333, 0.8333, 0.1154], ["Si", 0.1667, 1.0, 0.1154], ["Si", 0.3333, 0.3333, 0.1154], ["Si", 0.5, 0.6667, 0.1154], ["Si", 0.5, 0.1667, 0.1154], ["Si", 0.6667, 0.5, 0.1154], ["Si", 0.8333, 0.8333, 0.1154], ["Si", 0.6667, 1.0, 0.1154], ["Si", 0.8333, 0.3333, 0.1154], ["Si", 0.0, 0.6667, 0.1154], ["Si", 0.0, 0.1667, 0.1154], ["C", 0.1667, 0.6667, 0.1299], ["C", 0.3333, 0.0, 0.1299], ["C", 0.1667, 0.1667, 0.1299], ["C", 0.3333, 0.5, 0.1299], ["C", 0.5, 0.8333, 0.1299], ["C", 0.5, 0.3333, 0.1299], ["C", 0.6667, 0.6667, 0.1299], ["C", 0.8333, 0.0, 0.1299], ["C", 0.6667, 0.1667, 0.1299], ["C", 0.8333, 0.5, 0.1299], ["C", 0.0, 0.8333, 0.1299], ["C", 0.0, 0.3333, 0.1299], ["Si", 0.1667, 0.6667, 0.1731], ["Si", 0.3333, 0.0, 0.1731], ["Si", 0.1667, 0.1667, 0.1731], ["Si", 0.3333, 0.5, 0.1731], ["Si", 0.5, 0.8333, 0.1731], ["Si", 0.5, 0.3333, 0.1731], ["Si", 0.6667, 0.6667, 0.1731], ["Si", 0.8333, 0.0, 0.1731], ["Si", 0.6667, 0.1667, 0.1731], ["Si", 0.8333, 0.5, 0.1731], ["Si", 0.0, 0.8333, 0.1731], ["Si", 0.0, 0.3333, 0.1731], ["C", 1.0, 0.5, 0.1874], ["C", 0.1667, 0.8333, 0.1874], ["C", 0.0, 0.0, 0.1874], ["C", 0.1667, 0.3333, 0.1874], ["C", 0.3333, 0.6667, 0.1874], ["C", 0.3333, 0.1667, 0.1874], ["C", 0.5, 0.5, 0.1874], ["C", 0.6667, 0.8333, 0.1874], ["C", 0.5, 1.0, 0.1874], ["C", 0.6667, 0.3333, 0.1874], ["C", 0.8333, 0.6667, 0.1874], ["C", 0.8333, 0.1667, 0.1874], ["Si", 1.0, 0.5, 0.2308], ["Si", 0.1667, 0.8333, 0.2308], ["Si", 0.0, 0.0, 0.2308], ["Si", 0.1667, 0.3333, 0.2308], ["Si", 0.3333, 0.6667, 0.2308], ["Si", 0.3333, 0.1667, 0.2308], ["Si", 0.5, 0.5, 0.2308], ["Si", 0.6667, 0.8333, 0.2308], ["Si", 0.5, 1.0, 0.2308], ["Si", 0.6667, 0.3333, 0.2308], ["Si", 0.8333, 0.6667, 0.2308], ["Si", 0.8333, 0.1667, 0.2308], ["C", 0.1667, 0.6667, 0.2453], ["C", 0.3333, 0.0, 0.2453], ["C", 0.1667, 0.1667, 0.2453], ["C", 0.3333, 0.5, 0.2453], ["C", 0.5, 0.8333, 0.2453], ["C", 0.5, 0.3333, 0.2453], ["C", 0.6667, 0.6667, 0.2453], ["C", 0.8333, 0.0, 0.2453], ["C", 0.6667, 0.1667, 0.2453], ["C", 0.8333, 0.5, 0.2453], ["C", 0.0, 0.8333, 0.2453], ["C", 0.0, 0.3333, 0.2453], ["H", 0.1667, 0.6667, 0.2698], ["H", 0.3333, 0.0, 0.2698], ["H", 0.1667, 0.1667, 0.2698], ["H", 0.3333, 0.5, 0.2698], ["H", 0.5, 0.8333, 0.2698], ["H", 0.5, 0.3333, 0.2698], ["H", 0.6667, 0.6667, 0.2698], ["H", 0.8333, 0.0, 0.2698], ["H", 0.6667, 0.1667, 0.2698], ["H", 0.8333, 0.5, 0.2698], ["H", 0.0, 0.8333, 0.2698], ["H", 0.0, 0.3333, 0.2698], ["Hf", 0.5305, 0.3624, 0.6948], ["O", 0.3065, 0.8977, 0.8427], ["O", 0.554, 0.6757, 0.8973], ["N", 0.5794, 0.569, 0.7957], ["N", 0.7517, 0.4392, 0.8415], ["N", 0.3351, 0.1718, 0.958], ["N", 0.9881, 0.4276, 0.7379], ["Hf", 0.7348, 0.6513, 0.7637], ["Hf", 0.3333, 0.8567, 0.6965], ["Hf", 0.9435, 0.0124, 0.7533], ["Hf", 0.6317, 0.2555, 0.8713], ["N", 0.8528, 0.793, 0.8669], ["O", 0.9242, 0.7588, 0.7317], ["O", 0.9535, 0.6257, 0.9161], ["N", 0.1746, 0.333, 0.6691], ["N", 0.2569, 0.8469, 0.9022], ["O", 0.0105, 0.9904, 0.6676], ["O", 0.1546, 0.5359, 0.9025], ["O", 0.2623, 0.5138, 0.7172], ["Hf", 0.6253, 0.1242, 0.6981], ["O", 0.1557, 0.3268, 0.9634], ["O", 0.5607, 0.2316, 0.7749], ["O", 0.8264, 0.653, 0.665], ["N", 0.0061, 0.1614, 0.7205], ["Al", 0.8602, 0.1514, 0.8754], ["O", 0.421, 0.7253, 0.7764], ["O", 0.0105, 0.5148, 0.9634], ["Al", 0.3422, 0.0119, 0.9375], ["O", 0.6849, 0.8223, 0.6671], ["N", 0.1709, 0.8502, 0.9602], ["O", 0.0457, 0.3687, 0.8444], ["O", 0.2841, 0.9672, 0.7827], ["O", 0.4688, 0.1762, 0.8375], ["O", 0.0096, 0.4874, 0.6668], ["O", 0.7439, 0.9793, 0.8959], ["O", 0.3612, 0.274, 0.7893], ["O", 0.7173, 0.1215, 0.7388], ["Hf", 0.2074, 0.2822, 0.8099], ["Hf", 0.1915, 0.5629, 0.7549], ["Al", 0.3297, 0.5133, 0.6813], ["O", 0.6028, 0.795, 0.8381], ["O", 0.7869, 0.2462, 0.9022], ["Hf", 0.0923, 0.8067, 0.7622], ["O", 0.6347, 0.2981, 0.6637], ["Al", 0.2287, 0.7356, 0.8656], ["O", 0.0535, 0.1006, 0.7918], ["O", 0.1569, 0.0764, 0.8444], ["O", 0.7348, 0.8349, 0.74], ["O", 0.6887, 0.4324, 0.9037], ["Hf", 0.9587, 0.4726, 0.8209], ["Hf", 0.1605, 0.1473, 0.6961], ["O", 0.6393, 0.567, 0.7192], ["Hf", 0.2111, 0.4269, 0.8751], ["Hf", 0.1375, 0.1911, 0.931], ["O", 0.8456, 0.6974, 0.963], ["Hf", 0.2829, 0.0311, 0.8741], ["O", 0.007, 0.0068, 0.9608], ["O", 0.6753, 0.3276, 0.718], ["N", 0.4558, 0.149, 0.9032], ["O", 0.3434, 0.1954, 0.6655], ["Hf", 0.4429, 0.6342, 0.8164], ["O", 0.221, 0.4546, 0.7901], ["N", 0.8299, 0.2028, 0.9596], ["Al", 0.4162, 0.0142, 0.8126], ["O", 0.6626, 0.3443, 0.9619], ["Hf", 0.9578, 0.9413, 0.8295], ["O", 0.8804, 0.0671, 0.8407], ["Hf", 0.5804, 0.3815, 0.806], ["O", 0.187, 0.841, 0.6657], ["N", 0.669, 0.8614, 0.9599], ["O", 0.0777, 0.6315, 0.7885], ["O", 0.502, 0.9872, 0.6629], ["O", 0.4943, 0.0106, 0.9596], ["Hf", 0.6822, 0.0318, 0.9365], ["O", 0.0372, 0.6399, 0.8545], ["O", 0.9247, 0.8126, 0.7896], ["O", 0.8262, 0.1848, 0.6693], ["O", 0.2081, 0.7519, 0.7339], ["O", 0.0366, 0.227, 0.8952], ["Hf", 0.8499, 0.6052, 0.8742], ["N", 0.5112, 0.5014, 0.9608], ["Hf", 0.0032, 0.8311, 0.9347], ["Hf", 0.5949, 0.9081, 0.7585], ["O", 0.7853, 0.9951, 0.7843], ["O", 0.7751, 0.4936, 0.7778], ["O", 0.3001, 0.6305, 0.8512], ["O", 0.8431, 0.2793, 0.7983], ["O", 0.1416, 0.0138, 0.7394], ["Hf", 0.4858, 0.3415, 0.9307], ["O", 0.7134, 0.1464, 0.8511], ["O", 0.3423, 0.6731, 0.6654], ["O", 0.355, 0.2898, 0.7217], ["O", 0.3478, 0.4192, 0.8423], ["N", 0.3396, 0.6758, 0.9598], ["Hf", 0.78, 0.7519, 0.6965], ["O", 0.1361, 0.0162, 0.9086], ["N", 0.4191, 0.0676, 0.7138], ["O", 0.3178, 0.3475, 0.9076], ["Al", 0.7519, 0.0926, 0.8143], ["Hf", 0.8353, 0.3931, 0.9357], ["Hf", 0.0108, 0.3421, 0.6974], ["O", 0.5222, 0.8868, 0.7153], ["Hf", 0.7871, 0.325, 0.7557], ["O", 0.5651, 0.0044, 0.7992], ["Hf", 0.1823, 0.676, 0.9344], ["Hf", 0.5134, 0.671, 0.9405], ["O", 0.4861, 0.5012, 0.6662], ["Hf", 0.3654, 0.1419, 0.7518], ["Al", 0.6858, 0.8117, 0.8737]]}, "structure_after_r2scan": {"lattice_angstrom": [[9.228, 5.328, 0.0], [-9.228, 5.328, 0.0], [0.0, 0.0, 43.636]], "sites_fractional": [["Si", 1.0, 0.4926, 0.63], ["Si", 0.166, 0.8279, 0.6285], ["Si", 0.998, 0.9901, 0.6295], ["Si", 0.1622, 0.3234, 0.629], ["Si", 0.3315, 0.6637, 0.6267], ["Si", 0.3311, 0.1622, 0.6275], ["Si", 0.4957, 0.4968, 0.6268], ["Si", 0.6674, 0.8281, 0.6293], ["Si", 0.4958, 0.9919, 0.6261], ["Si", 0.6615, 0.3244, 0.6281], ["Si", 0.8293, 0.657, 0.6279], ["Si", 0.8283, 0.163, 0.6301], ["C", 0.164, 0.6614, 0.6138], ["C", 0.3309, 0.9958, 0.6132], ["C", 0.1622, 0.1585, 0.614], ["C", 0.3285, 0.4942, 0.6137], ["C", 0.5006, 0.8274, 0.6133], ["C", 0.4984, 0.331, 0.6137], ["C", 0.6643, 0.6616, 0.6137], ["C", 0.8329, 0.9972, 0.6157], ["C", 0.6637, 0.1607, 0.6137], ["C", 0.8315, 0.4919, 0.6149], ["C", 0.997, 0.8255, 0.6143], ["C", 0.9969, 0.326, 0.6145], ["Si", 0.1657, 0.6655, 0.5706], ["Si", 0.3325, 0.9992, 0.5702], ["Si", 0.165, 0.1649, 0.5706], ["Si", 0.332, 0.4987, 0.5702], ["Si", 0.5005, 0.8321, 0.5702], ["Si", 0.5, 0.3332, 0.5703], ["Si", 0.6661, 0.6659, 0.5704], ["Si", 0.8336, 0.0001, 0.5713], ["Si", 0.6667, 0.166, 0.5704], ["Si", 0.8333, 0.4985, 0.5709], ["Si", 0.9997, 0.8321, 0.5708], ["Si", 0.9993, 0.3317, 0.571], ["C", 0.1667, 0.5, 0.556], ["C", 0.3333, 0.8333, 0.556], ["C", 0.1667, 1.0, 0.556], ["C", 0.3333, 0.3333, 0.556], ["C", 0.5, 0.6667, 0.556], ["C", 0.5, 0.1667, 0.556], ["C", 0.6667, 0.5, 0.556], ["C", 0.8333, 0.8333, 0.556], ["C", 0.6667, 1.0, 0.556], ["C", 0.8333, 0.3333, 0.556], ["C", 0.0, 0.6667, 0.556], ["C", 0.0, 0.1667, 0.556], ["Si", 0.1667, 0.5, 0.5126], ["Si", 0.3333, 0.8333, 0.5126], ["Si", 0.1667, 1.0, 0.5126], ["Si", 0.3333, 0.3333, 0.5126], ["Si", 0.5, 0.6667, 0.5126], ["Si", 0.5, 0.1667, 0.5126], ["Si", 0.6667, 0.5, 0.5126], ["Si", 0.8333, 0.8333, 0.5126], ["Si", 0.6667, 1.0, 0.5126], ["Si", 0.8333, 0.3333, 0.5126], ["Si", 0.0, 0.6667, 0.5126], ["Si", 0.0, 0.1667, 0.5126], ["C", 0.1667, 0.6667, 0.4982], ["C", 0.3333, 0.0, 0.4982], ["C", 0.1667, 0.1667, 0.4982], ["C", 0.3333, 0.5, 0.4982], ["C", 0.5, 0.8333, 0.4982], ["C", 0.5, 0.3333, 0.4982], ["C", 0.6667, 0.6667, 0.4982], ["C", 0.8333, 0.0, 0.4982], ["C", 0.6667, 0.1667, 0.4982], ["C", 0.8333, 0.5, 0.4982], ["C", 0.0, 0.8333, 0.4982], ["C", 0.0, 0.3333, 0.4982], ["Si", 0.1667, 0.6667, 0.4549], ["Si", 0.3333, 0.0, 0.4549], ["Si", 0.1667, 0.1667, 0.4549], ["Si", 0.3333, 0.5, 0.4549], ["Si", 0.5, 0.8333, 0.4549], ["Si", 0.5, 0.3333, 0.4549], ["Si", 0.6667, 0.6667, 0.4549], ["Si", 0.8333, 0.0, 0.4549], ["Si", 0.6667, 0.1667, 0.4549], ["Si", 0.8333, 0.5, 0.4549], ["Si", 0.0, 0.8333, 0.4549], ["Si", 0.0, 0.3333, 0.4549], ["C", 1.0, 0.5, 0.4406], ["C", 0.1667, 0.8333, 0.4406], ["C", 0.0, 0.0, 0.4406], ["C", 0.1667, 0.3333, 0.4406], ["C", 0.3333, 0.6667, 0.4406], ["C", 0.3333, 0.1667, 0.4406], ["C", 0.5, 0.5, 0.4406], ["C", 0.6667, 0.8333, 0.4406], ["C", 0.5, 1.0, 0.4406], ["C", 0.6667, 0.3333, 0.4406], ["C", 0.8333, 0.6667, 0.4406], ["C", 0.8333, 0.1667, 0.4406], ["Si", 1.0, 0.5, 0.3972], ["Si", 0.1667, 0.8333, 0.3972], ["Si", 0.0, 0.0, 0.3972], ["Si", 0.1667, 0.3333, 0.3972], ["Si", 0.3333, 0.6667, 0.3972], ["Si", 0.3333, 0.1667, 0.3972], ["Si", 0.5, 0.5, 0.3972], ["Si", 0.6667, 0.8333, 0.3972], ["Si", 0.5, 1.0, 0.3972], ["Si", 0.6667, 0.3333, 0.3972], ["Si", 0.8333, 0.6667, 0.3972], ["Si", 0.8333, 0.1667, 0.3972], ["C", 0.1667, 0.6667, 0.3828], ["C", 0.3333, 0.0, 0.3828], ["C", 0.1667, 0.1667, 0.3828], ["C", 0.3333, 0.5, 0.3828], ["C", 0.5, 0.8333, 0.3828], ["C", 0.5, 0.3333, 0.3828], ["C", 0.6667, 0.6667, 0.3828], ["C", 0.8333, 0.0, 0.3828], ["C", 0.6667, 0.1667, 0.3828], ["C", 0.8333, 0.5, 0.3828], ["C", 0.0, 0.8333, 0.3828], ["C", 0.0, 0.3333, 0.3828], ["H", 0.1667, 0.6667, 0.3582], ["H", 0.3333, 0.0, 0.3582], ["H", 0.1667, 0.1667, 0.3582], ["H", 0.3333, 0.5, 0.3582], ["H", 0.5, 0.8333, 0.3582], ["H", 0.5, 0.3333, 0.3582], ["H", 0.6667, 0.6667, 0.3582], ["H", 0.8333, 0.0, 0.3582], ["H", 0.6667, 0.1667, 0.3582], ["H", 0.8333, 0.5, 0.3582], ["H", 0.0, 0.8333, 0.3582], ["H", 0.0, 0.3333, 0.3582], ["Si", 0.0054, 0.5071, 0.0015], ["Si", 0.1685, 0.8394, 0.9995], ["Si", 0.0024, 0.0057, 0.9996], ["Si", 0.168, 0.3375, 0.0003], ["Si", 0.3365, 0.6716, 0.9992], ["Si", 0.3351, 0.1724, 0.998], ["Si", 0.5034, 0.5037, 0.9998], ["Si", 0.6701, 0.8436, 0.9992], ["Si", 0.4996, 0.0041, 0.9993], ["Si", 0.6665, 0.3381, 0.0008], ["Si", 0.8348, 0.675, 0.0001], ["Si", 0.8361, 0.1782, 0.9986], ["C", 0.1702, 0.6734, 0.0143], ["C", 0.335, 0.0054, 0.0134], ["C", 0.1688, 0.1703, 0.014], ["C", 0.3355, 0.5039, 0.0141], ["C", 0.5018, 0.8395, 0.0141], ["C", 0.5007, 0.3363, 0.0143], ["C", 0.6683, 0.6738, 0.0141], ["C", 0.8374, 0.0092, 0.0131], ["C", 0.6662, 0.1706, 0.0138], ["C", 0.835, 0.5053, 0.0138], ["C", 0.0024, 0.8393, 0.0144], ["C", 0.0024, 0.3394, 0.0147], ["Si", 0.1676, 0.668, 0.0577], ["Si", 0.3336, 0.0009, 0.0572], ["Si", 0.1672, 0.1669, 0.0574], ["Si", 0.3337, 0.5007, 0.0573], ["Si", 0.5002, 0.8343, 0.0574], ["Si", 0.4995, 0.3333, 0.0576], ["Si", 0.6667, 0.6681, 0.0574], ["Si", 0.8341, 0.0017, 0.0571], ["Si", 0.6662, 0.1668, 0.0574], ["Si", 0.8333, 0.5008, 0.0576], ["Si", 0.0006, 0.8346, 0.0576], ["Si", 0.0002, 0.3338, 0.0577], ["C", 0.1667, 0.5, 0.072], ["C", 0.3333, 0.8333, 0.072], ["C", 0.1667, 1.0, 0.072], ["C", 0.3333, 0.3333, 0.072], ["C", 0.5, 0.6667, 0.072], ["C", 0.5, 0.1667, 0.072], ["C", 0.6667, 0.5, 0.072], ["C", 0.8333, 0.8333, 0.072], ["C", 0.6667, 1.0, 0.072], ["C", 0.8333, 0.3333, 0.072], ["C", 0.0, 0.6667, 0.072], ["C", 0.0, 0.1667, 0.072], ["Si", 0.1667, 0.5, 0.1154], ["Si", 0.3333, 0.8333, 0.1154], ["Si", 0.1667, 1.0, 0.1154], ["Si", 0.3333, 0.3333, 0.1154], ["Si", 0.5, 0.6667, 0.1154], ["Si", 0.5, 0.1667, 0.1154], ["Si", 0.6667, 0.5, 0.1154], ["Si", 0.8333, 0.8333, 0.1154], ["Si", 0.6667, 1.0, 0.1154], ["Si", 0.8333, 0.3333, 0.1154], ["Si", 0.0, 0.6667, 0.1154], ["Si", 0.0, 0.1667, 0.1154], ["C", 0.1667, 0.6667, 0.1299], ["C", 0.3333, 0.0, 0.1299], ["C", 0.1667, 0.1667, 0.1299], ["C", 0.3333, 0.5, 0.1299], ["C", 0.5, 0.8333, 0.1299], ["C", 0.5, 0.3333, 0.1299], ["C", 0.6667, 0.6667, 0.1299], ["C", 0.8333, 0.0, 0.1299], ["C", 0.6667, 0.1667, 0.1299], ["C", 0.8333, 0.5, 0.1299], ["C", 0.0, 0.8333, 0.1299], ["C", 0.0, 0.3333, 0.1299], ["Si", 0.1667, 0.6667, 0.1731], ["Si", 0.3333, 0.0, 0.1731], ["Si", 0.1667, 0.1667, 0.1731], ["Si", 0.3333, 0.5, 0.1731], ["Si", 0.5, 0.8333, 0.1731], ["Si", 0.5, 0.3333, 0.1731], ["Si", 0.6667, 0.6667, 0.1731], ["Si", 0.8333, 0.0, 0.1731], ["Si", 0.6667, 0.1667, 0.1731], ["Si", 0.8333, 0.5, 0.1731], ["Si", 0.0, 0.8333, 0.1731], ["Si", 0.0, 0.3333, 0.1731], ["C", 1.0, 0.5, 0.1874], ["C", 0.1667, 0.8333, 0.1874], ["C", 0.0, 0.0, 0.1874], ["C", 0.1667, 0.3333, 0.1874], ["C", 0.3333, 0.6667, 0.1874], ["C", 0.3333, 0.1667, 0.1874], ["C", 0.5, 0.5, 0.1874], ["C", 0.6667, 0.8333, 0.1874], ["C", 0.5, 1.0, 0.1874], ["C", 0.6667, 0.3333, 0.1874], ["C", 0.8333, 0.6667, 0.1874], ["C", 0.8333, 0.1667, 0.1874], ["Si", 1.0, 0.5, 0.2308], ["Si", 0.1667, 0.8333, 0.2308], ["Si", 0.0, 0.0, 0.2308], ["Si", 0.1667, 0.3333, 0.2308], ["Si", 0.3333, 0.6667, 0.2308], ["Si", 0.3333, 0.1667, 0.2308], ["Si", 0.5, 0.5, 0.2308], ["Si", 0.6667, 0.8333, 0.2308], ["Si", 0.5, 1.0, 0.2308], ["Si", 0.6667, 0.3333, 0.2308], ["Si", 0.8333, 0.6667, 0.2308], ["Si", 0.8333, 0.1667, 0.2308], ["C", 0.1667, 0.6667, 0.2453], ["C", 0.3333, 0.0, 0.2453], ["C", 0.1667, 0.1667, 0.2453], ["C", 0.3333, 0.5, 0.2453], ["C", 0.5, 0.8333, 0.2453], ["C", 0.5, 0.3333, 0.2453], ["C", 0.6667, 0.6667, 0.2453], ["C", 0.8333, 0.0, 0.2453], ["C", 0.6667, 0.1667, 0.2453], ["C", 0.8333, 0.5, 0.2453], ["C", 0.0, 0.8333, 0.2453], ["C", 0.0, 0.3333, 0.2453], ["H", 0.1667, 0.6667, 0.2698], ["H", 0.3333, 0.0, 0.2698], ["H", 0.1667, 0.1667, 0.2698], ["H", 0.3333, 0.5, 0.2698], ["H", 0.5, 0.8333, 0.2698], ["H", 0.5, 0.3333, 0.2698], ["H", 0.6667, 0.6667, 0.2698], ["H", 0.8333, 0.0, 0.2698], ["H", 0.6667, 0.1667, 0.2698], ["H", 0.8333, 0.5, 0.2698], ["H", 0.0, 0.8333, 0.2698], ["H", 0.0, 0.3333, 0.2698], ["Hf", 0.5623, 0.3984, 0.6957], ["O", 0.3222, 0.9063, 0.8403], ["O", 0.561, 0.6791, 0.8975], ["N", 0.5945, 0.5775, 0.7964], ["N", 0.7639, 0.4385, 0.8409], ["N", 0.3393, 0.173, 0.9578], ["N", 0.9738, 0.4048, 0.7366], ["Hf", 0.7485, 0.6562, 0.7642], ["Hf", 0.3173, 0.8223, 0.6961], ["Hf", 0.9515, 0.0042, 0.7529], ["Hf", 0.6425, 0.2546, 0.8714], ["N", 0.8597, 0.792, 0.8678], ["O", 0.9484, 0.7991, 0.733], ["O", 0.9646, 0.629, 0.9156], ["N", 0.1709, 0.3234, 0.6692], ["N", 0.2707, 0.842, 0.9], ["O", 0.0017, 0.9737, 0.668], ["O", 0.1638, 0.5222, 0.9051], ["O", 0.2644, 0.5126, 0.7181], ["Hf", 0.5982, 0.1009, 0.6997], ["O", 0.1584, 0.3236, 0.9632], ["O", 0.5568, 0.2063, 0.7824], ["O", 0.8148, 0.6473, 0.6655], ["N", 0.9989, 0.1407, 0.7181], ["Al", 0.8773, 0.1625, 0.874], ["O", 0.4178, 0.7086, 0.7766], ["O", 0.0128, 0.5147, 0.9633], ["Al", 0.3442, 0.0124, 0.9376], ["O", 0.6859, 0.8233, 0.6667], ["N", 0.1736, 0.8485, 0.9592], ["O", 0.0263, 0.3497, 0.8504], ["O", 0.2976, 0.9744, 0.7817], ["O", 0.4743, 0.1835, 0.8393], ["O", 0.0059, 0.4774, 0.6668], ["O", 0.7528, 0.9848, 0.8955], ["O", 0.3755, 0.2872, 0.7858], ["O", 0.7071, 0.1063, 0.7388], ["Hf", 0.2181, 0.2733, 0.809], ["Hf", 0.1759, 0.543, 0.7552], ["Al", 0.322, 0.5022, 0.6818], ["O", 0.6054, 0.7929, 0.8392], ["O", 0.8069, 0.2571, 0.9006], ["Hf", 0.1123, 0.8165, 0.7636], ["O", 0.6415, 0.3054, 0.666], ["Al", 0.2413, 0.7426, 0.8624], ["O", 0.0592, 0.0928, 0.7922], ["O", 0.1657, 0.0759, 0.8446], ["O", 0.735, 0.8295, 0.7387], ["O", 0.6973, 0.4334, 0.9034], ["Hf", 0.9695, 0.4651, 0.8221], ["Hf", 0.1733, 0.141, 0.6964], ["O", 0.6755, 0.5813, 0.719], ["Hf", 0.2139, 0.4175, 0.876], ["Hf", 0.1506, 0.189, 0.9318], ["O", 0.8474, 0.6947, 0.9629], ["Hf", 0.2978, 0.032, 0.8737], ["O", 0.0101, 0.0048, 0.9607], ["O", 0.6215, 0.2878, 0.7249], ["N", 0.4681, 0.1475, 0.9041], ["O", 0.33, 0.1715, 0.6644], ["Hf", 0.4492, 0.6336, 0.8172], ["O", 0.1907, 0.4305, 0.7917], ["N", 0.8276, 0.199, 0.9593], ["Al", 0.4395, 0.0354, 0.8102], ["O", 0.6682, 0.3462, 0.9619], ["Hf", 0.967, 0.939, 0.8297], ["O", 0.8835, 0.059, 0.8406], ["Hf", 0.5891, 0.3866, 0.807], ["O", 0.1791, 0.8265, 0.6656], ["N", 0.6674, 0.8588, 0.9595], ["O", 0.0755, 0.6235, 0.788], ["O", 0.4911, 0.9746, 0.6631], ["O", 0.4963, 0.0092, 0.9598], ["Hf", 0.6835, 0.0287, 0.9357], ["O", 0.0467, 0.6416, 0.8535], ["O", 0.9366, 0.8032, 0.7913], ["O", 0.8176, 0.1728, 0.6686], ["O", 0.193, 0.7309, 0.7341], ["O", 0.0478, 0.2153, 0.8955], ["Hf", 0.8603, 0.6058, 0.8739], ["N", 0.5142, 0.5017, 0.9606], ["Hf", 0.0026, 0.8293, 0.9347], ["Hf", 0.5934, 0.8921, 0.7583], ["O", 0.7892, 0.9823, 0.784], ["O", 0.7607, 0.4775, 0.7751], ["O", 0.2925, 0.6181, 0.85], ["O", 0.8479, 0.2704, 0.7988], ["O", 0.1655, 0.0383, 0.7402], ["Hf", 0.4974, 0.3439, 0.9309], ["O", 0.7136, 0.1385, 0.8506], ["O", 0.3357, 0.6611, 0.6649], ["O", 0.3727, 0.2974, 0.7182], ["O", 0.3528, 0.4165, 0.8413], ["N", 0.3416, 0.6756, 0.96], ["Hf", 0.8113, 0.787, 0.6945], ["O", 0.1538, 0.0125, 0.9097], ["N", 0.3932, 0.027, 0.7146], ["O", 0.3295, 0.3475, 0.9076], ["Al", 0.7531, 0.0771, 0.8146], ["Hf", 0.8417, 0.3909, 0.9359], ["Hf", 0.996, 0.3181, 0.6959], ["O", 0.5142, 0.8701, 0.7153], ["Hf", 0.7804, 0.3043, 0.7577], ["O", 0.569, 0.9872, 0.7992], ["Hf", 0.1884, 0.6761, 0.9328], ["Hf", 0.512, 0.6677, 0.9403], ["O", 0.4801, 0.4977, 0.6659], ["Hf", 0.3921, 0.1528, 0.7489], ["Al", 0.6952, 0.8165, 0.8743]]}, "definitions": "The barrier for holes is the channel's valence edge less the insulator's, and that for electrons is the insulator's conduction edge less the channel's. By our own rule, the glass's valence edge passes over one filled level for every 20 anions, which in oxides usually puts it 0.2 to 0.7 eV under the highest, and with nitrogen can put it further. Its conduction edge passes over up to as many empty levels that are spread over fewer than ten atoms.", "run_times": ["r²SCAN and HSE06 on the channel's crystal (8 atoms): 8 s on 16 vCPUs (Intel Xeon).", "melt, quench and vibrations of the glass with PET-MAD, 6 runs (109 atoms): 2,021 to 3,197 s each on 4 vCPUs (AMD EPYC).", "r²SCAN relaxation of the glass in the DFT code, 6 runs (109 atoms): 165 to 440 s each on 16 vCPUs (AMD EPYC).", "levels of the glass in the DFT code, once with HSE06 and twice with dielectric-dependent PBE0, 6 runs (109 atoms): 573 to 859 s each on 16 vCPUs (AMD EPYC, Intel Xeon).", "melt and quench of the insulator on the channel with PET-MAD, 10 runs (277 atoms): 1,428 to 2,569 s each on 16 vCPUs (AMD EPYC).", "r²SCAN relaxation of the stack in the DFT code, 10 runs (373 atoms): 226 to 657 s each on 16 vCPUs (AMD EPYC, Intel Xeon)."]}